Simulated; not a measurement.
{"formula": "Fr2YCuBr6", "space_group": "Fm-3m", "property": "relaxed structure and formation energy", "method": {"name": "r²SCAN+rVV10", "program": "dft", "known_error": "On compounds with a large volume per atom in our tests, it missed measured formation enthalpies by 0.06 eV per atom and volumes by 1.7% on average."}, "notes": ["A learned potential took the relaxation's first steps, and DFT finished it. No distortion of lower symmetry was looked for, except any that an order of spins or orbitals brings, so the crystal may be unstable against one.", "The values with spin–orbit coupling rest on a further run, with no atom moved. All the others leave it out.", "The hull is built from a list of measured and predicted phases of these elements, in the same method. Most of those were relaxed by a learned potential and then loosely by DFT, which in a few left the potential's cell as it was.", "Our list of phases has no other structure of this formula, so none was compared.", "Nearly all the compounds of Fr from which the hull is built are copies of like elements' compounds, so a missing competing phase is likelier than usual.", "r²SCAN binds monovalent Cu in halides too weakly against divalent Cu and the metal, by 0.3 to 0.5 eV for each Cu atom in our tests against measurement. So it makes the real CuCl, CuBr and CuI unstable, and halides with less Cu too stable.", "Francium has no stable isotope, so this crystal is radioactive.", "r²SCAN+rVV10 puts Cu's and Ag's filled d levels too high, so such a compound's gap is typically 1 to 2 eV too narrow, and can close."], "structure": {"cell": {"a": 10.924}, "sites": [["Fr", "8c", 0.25, 0.25, 0.25], ["Y", "4a", 0, 0, 0], ["Cu", "4b", 0.5, 0.5, 0.5], ["Br", "24e", 0.2551, 0, 0]], "relaxed_in": "r²SCAN+rVV10", "before_relaxation": {"source": "a guess, made by putting other elements into another crystal's structure, with its cell estimated from like compounds, by learned potentials and a fit to DFT's volumes", "space_group": "Fm-3m", "cell": {"a": 11.073}, "sites": [["Fr", "8c", 0.25, 0.25, 0.25], ["Y", "4a", 0, 0, 0], ["Cu", "4b", 0.5, 0.5, 0.5], ["Br", "24e", 0.2548, 0, 0]]}}, "values": {"formation_energy_eV_per_atom": -1.755, "energy_above_hull_meV_per_atom": 27, "band_gap_eV": 2.64, "gap_is_direct": false, "least_direct_gap_eV": 2.89, "density_g_per_cm3": 5.49, "volume_Å3_per_atom": 32.59, "magnetic_order": "none", "formation_energy_with_spin_orbit_eV_per_atom": -1.751, "band_gap_with_spin_orbit_eV": 2.61, "least_direct_gap_with_spin_orbit_eV": 2.86, "dimensions_of_bonding": 3, "is_polar": false, "nearest_neighbours_Å": {"Cu–Br": 2.67, "Y–Br": 2.79, "Fr–Br": 3.86}, "neighbours": {"Fr": "12 Br at 3.86 Å [FrBr₁₂ cuboctahedron]", "Y": "6 Br at 2.79 Å [YBr₆ octahedron]", "Cu": "6 Br at 2.67 Å [CuBr₆ octahedron]", "Br": "1 Cu at 2.67 Å, 1 Y at 2.79 Å and 4 Fr at 3.86 Å"}, "lowest_mixture_of_other_formulas": [{"formula": "Fr3Y2Br9", "space_group": "R-3c", "share_of_atoms": 0.622, "formation_energy_eV_per_atom": -2.152, "structure_is_by_analogy": true}, {"formula": "FrCu2Br4", "space_group": "I4/m", "share_of_atoms": 0.233, "formation_energy_eV_per_atom": -0.89, "structure_is_by_analogy": true}, {"formula": "Fr3YBr6", "space_group": "C2/c", "share_of_atoms": 0.111, "formation_energy_eV_per_atom": -2.113, "structure_is_by_analogy": true}, {"formula": "Cu", "share_of_atoms": 0.033}], "energy_above_that_mixture_meV_per_atom": 27}, "notes_on_the_results": {"notes": ["Through its 6 Br, Y shares corners with 6 Cu. Through its 6 Br, Cu shares corners with 6 Y. That count leaves out Fr.", "The formation energy is relative to bcc Fr (a calculated form, as the solid has never been made), hcp Y (ferromagnetic in r²SCAN+rVV10, unlike the real metal; the moments lower that metal by about 40 meV per Y atom), fcc Cu and solid Br₂.", "The relaxed crystal is itself among the listed phases, one built by analogy with a form of Cs₂YCuBr₆.", "No moments survive from a start with parallel spins.", "The band gap is indirect, from L to X. The least direct gap lies at X."]}, "run_times": {"relaxation_and_ground_state": ["The learned potential PET-MAD, first guess at the structure, which DFT may not use (10 atoms): 13 s on 4 vCPUs (Intel Xeon).", "r²SCAN+rVV10 single point, 3 runs (10 atoms): from 18 s (3×3×3 k-mesh) to 36 s (3×3×3 k-mesh, spin-polarised) on 4 vCPUs (Intel Xeon), summing to 76 s.", "r²SCAN+rVV10 relaxation (10 atoms, 3×3×3 k-mesh, 5 steps): 86 s on 4 vCPUs (Intel Xeon).", "r²SCAN+rVV10 single point with band energies, 2 runs (10 atoms, 3×3×3 k-mesh): 15 s (bands at 6 k-points) and 21 s (bands at 21 k-points) on 4 vCPUs (Intel Xeon).", "r²SCAN+rVV10+SOC single point with band energies (10 atoms, 3×3×3 k-mesh, bands at 8 k-points): 32 s on 16 vCPUs (Intel Xeon).", "Together these used 23 vCPU-minutes."]}}